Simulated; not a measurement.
{"formula": "Cu2ZnGeS4", "space_group": "Pmn2_1", "property": "refractive index and optical absorption", "method": {"name": "r²SCAN by independent particles, moved to HSE06's gap, without excitons, local fields, phonons or spin–orbit coupling", "program": "dft", "known_error": "In our tests on 54 crystals with direct gaps over 1.2 eV, it missed the refractive index measured below the gap by 3% on average, while Abbe numbers were about a quarter too high, and absorption near the edge was often only half the measured."}, "notes": ["The onsets share the error of HSE06's gap. In our tests on 80 compounds of Cu or Ag, HSE06 missed the measured gap by 0.35 eV on average, and was usually too narrow.", "The remaining notes are on the crystal's structure and ground state.", "A real form can lie above another if it is made at high pressure or temperature. DFT can also misrank two forms, as r²SCAN puts rutile above anatase, and hcp Co above bcc.", "r²SCAN puts Cu's and Ag's filled d levels too high, so such a compound's gap is typically 0.6 to 1.1 eV too narrow, and can close."], "caution": "Some of these results are doubtful; see the notes after them.", "structure": {"cell": {"a": 7.414, "b": 6.48, "c": 6.171}, "sites": [["Cu", "4b", 0.2493, 0.1699, 0], ["Zn", "2a", 0, 0.3437, 0.4921], ["Ge", "2a", 0, 0.6671, 0.9923], ["S", "2a", 0, 0.3409, 0.872], ["S", "2a", 0, 0.6781, 0.3569], ["S", "4b", 0.244, 0.8378, 0.8684]], "relaxed_in": "r²SCAN", "starting_structure": "a calculated one from the Materials Project"}, "values": {"refractive_index_at_long_wavelengths": 2.63, "electronic_permittivity": 6.93, "refractive_index_at_589_nm": 2.93, "refractive_index_at_589_nm_by_polarisation": {"along a": 2.76, "along b": 3.0, "along c": 3.03}, "birefringence_at_long_wavelengths": 0.112, "birefringence_at_589_nm": 0.27, "abbe_number": null, "onset_of_direct_absorption_at_1_per_μm_eV": 1.92, "onset_above_band_gap_eV": 0.15, "onset_of_direct_absorption_at_10_per_μm_eV": 2.84, "direct_absorption_at_589_nm_per_μm": 3.3, "efficiency_of_an_ideal_solar_cell_0.5_μm_thick_by_direct_absorption_percent": 23.5}, "measured": ["Measured on Cu2ZnGeS4 (phase not stated): electronic permittivity 6.3 (Sellmeier extrapolation to infinite wavelength, spectroscopic ellipsometry).", "Measured on Cu2ZnGeS4 (I-4): refractive index 2.65 (at 886 nm, variable-angle spectroscopic ellipsometry).", "Measured on Cu2ZnGeS4 (phase not stated): refractive index 2.65 (at 886 nm, at photon energy 1.4 eV)."], "ground_state": {"method": "r²SCAN", "program": "dft", "energy_above_hull_meV_per_atom": 6, "magnetic_order": "none"}, "notes_on_the_results": {"notes": ["Every transition is moved up by 0.87 eV, which makes the least direct gap 1.78 eV, as in HSE06. That is also its band gap.", "The transition across r²SCAN's least direct gap, at Γ, is weak: its Kane energy 2|p|²/m is 0.87 eV, as a mean over polarisations (2.6 along a, 0.00 along b and 0.00 along c). The first transition at that point whose mean Kane energy is 1 eV or more lies 0.20 eV higher.", "Some polarisation reaches 1 per μm at 1.80 eV, and at 1.99 eV all of them do, a spread of 0.19 eV. By axis, it is first reached at 1.80 eV along a, 1.98 eV along b and 1.99 eV along c.", "Up to 9 eV, the mean ε₂, smoothed, has peaks of 7.7 at 5.3 eV and 8.4 at 7.8 eV.", "Light of 589 nm lies above the direct gap, so the index there is the real part of a complex one, which we haven't tested and which can change fast with the wavelength. The mean index rises by 0.0929 from 656 to 486 nm, for an Abbe number of 20.8, which doesn't count, since the crystal absorbs at or near those wavelengths.", "Sunlight (AM1.5G) offers 20.3 mA/cm² above the band gap of 1.78 eV, of which a film 500 nm thick on a mirror, with no reflection at its front, absorbs 17.3. With only the radiative loss of a perfect absorber with that gap, a film's efficiency would be 23.5%.", "The remaining notes are on the crystal's structure and ground state.", "The crystal lies 6 meV per atom above another structure of this formula, one from our own calculations in space group I-4."]}, "run_times": {"this_property": ["HSE06 single point with band energies (16 atoms, 54 k-points, bands at 1 k-point): 1.7 min on 16 vCPUs (AMD EPYC).", "r²SCAN single point with independent-particle optics, 2 runs (16 atoms, 120 k-points): 35 s (1 k-point for the optics, 23 empty bands) and 7.1 min (59 empty bands) on 4 vCPUs (AMD EPYC).", "Together these used 58 vCPU-minutes."]}}